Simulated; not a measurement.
{"formula": "Ca3Rh6P5", "space_group": "Pmmn", "property": "relaxed structure and formation energy", "method": {"name": "r²SCAN", "program": "dft", "known_error": "On compounds other than oxides and halides in our tests, it missed measured formation enthalpies by 0.06 eV per atom and volumes by 1.6% on average. Its competing phases and elements may have used any of our builds. Put on one zero, their energies agreed within 0.13 meV per atom in nine of ten, but about one magnetic run in fifty ended in another state."}, "notes": ["A learned potential took the relaxation's first steps, and DFT finished it. No distortion of lower symmetry was looked for, except any that an order of spins or orbitals brings, so the crystal may be unstable against one.", "The hull is built from a list of measured and predicted phases of these elements, in the same method. Most of those were relaxed by a learned potential and then loosely by DFT, which in a few left the potential's cell as it was.", "In our tests the cohesive energies of 22 transition metals missed by 0.4 eV per atom on average, and a compound carries its elements' errors in proportion.", "The states at the Fermi level are averaged over about 0.1 eV.", "A label such as Ca1 counts that element's sites, in the structure's order.", "The formation energy is relative to fcc Ca, fcc Rh and black P (measured enthalpies usually start from red P or else from white P, which lies higher).", "Our list of phases has no other structure of this formula, so none was compared."], "structure": {"origin_choice": 2, "cell": {"a": 3.83, "b": 12.161, "c": 9.802}, "sites": [["Ca", "2a", 0.25, 0.25, 0.234], ["Ca", "4e", 0.25, 0.602, 0.2511], ["Rh", "2b", 0.25, 0.75, 0.0101], ["Rh", "2b", 0.25, 0.75, 0.5273], ["Rh", "4e", 0.25, 0.0815, 0.4842], ["Rh", "4e", 0.25, 0.5466, 0.898], ["P", "2a", 0.25, 0.25, 0.6035], ["P", "4e", 0.25, 0.1289, 0.9834], ["P", "4e", 0.25, 0.5722, 0.6566]], "relaxed_in": "r²SCAN", "before_relaxation": {"source": "a calculated one from the Alexandria database", "space_group": "Pmmn", "origin_choice": 2, "cell": {"a": 3.857, "b": 12.257, "c": 9.833}, "sites": [["Ca", "2a", 0.25, 0.25, 0.2329], ["Ca", "4e", 0.25, 0.6013, 0.2519], ["Rh", "2b", 0.25, 0.75, 0.0124], ["Rh", "2b", 0.25, 0.75, 0.5275], ["Rh", "4e", 0.25, 0.0816, 0.4844], ["Rh", "4e", 0.25, 0.5466, 0.8985], ["P", "2a", 0.25, 0.25, 0.6057], ["P", "4e", 0.25, 0.1297, 0.9817], ["P", "4e", 0.25, 0.573, 0.6568]]}}, "values": {"formation_energy_eV_per_atom": -1.049, "energy_above_hull_meV_per_atom": 54, "cohesive_energy_eV_per_atom": 5.04, "band_gap_eV": 0.0, "states_at_fermi_level_per_eV_per_atom": 0.5, "unenhanced_sommerfeld_coefficient_mJ_per_K2_per_mol_of_atoms": 1.18, "density_g_per_cm3": 6.49, "volume_Å3_per_atom": 16.31, "magnetic_order": "none", "dimensions_of_bonding": 3, "is_polar": false, "nearest_neighbours_Å": {"Rh–P": 2.29, "Ca–P": 2.86, "Ca–Rh": 2.97}, "neighbours": {"Ca1": "6 P (2 at 2.86 and 4 at 3.08 Å) and 4 Rh (2 at 3.02 and 2 at 3.06 Å) [distorted CaP₆ trigonal prism; 1 more P at 3.62 Å]", "Ca2": "8 Rh at 2.97 to 3.53 Å, 6 P (2 at 2.99, 2 at 3.00 and 2 at 3.01 Å) and 1 Ca at 3.60 Å [CaP₆ trigonal prism]", "Rh1": "4 P at 2.42 Å, 2 Rh at 2.71 Å and 4 Ca (2 at 2.97 and 2 at 3.06 Å)", "Rh2 and Rh3": "4 P at 2.30 to 2.52 Å, 4 Rh at 2.77 to 2.81 Å and 4 Ca at 3.02 to 3.25 Å [RhP₄ tetrahedron, angles 106 to 119°]", "Rh4": "4 P (1 at 2.29, 1 at 2.39 and 2 at 2.45 Å), 3 Rh (1 at 2.71 and 2 at 2.99 Å) and 2 Ca at 3.01 Å [RhP₄ tetrahedron, angles 102 to 119°]", "P1": "4 Rh (2 at 2.30 and 2 at 2.36 Å) and 4 Ca at 2.99 Å", "P2": "5 Rh (1 at 2.29, 2 at 2.42 and 2 at 2.45 Å) and 3 Ca (1 at 2.86 and 2 at 3.01 Å)", "P3": "5 Rh at 2.36 to 2.52 Å and 4 Ca (2 at 3.00 and 2 at 3.08 Å)"}, "lowest_mixture_of_other_formulas": [{"formula": "Ca4Rh8P7", "space_group": "P2_1/m", "share_of_atoms": 0.679, "formation_energy_eV_per_atom": -1.111, "structure_is_by_analogy": true}, {"formula": "Ca5Rh19P12", "space_group": "P-62m", "share_of_atoms": 0.184, "formation_energy_eV_per_atom": -1.03, "structure_is_from": "the Materials Project"}, {"formula": "CaRhP", "space_group": "P2_13", "share_of_atoms": 0.138, "formation_energy_eV_per_atom": -1.158, "structure_is_from": "OQMD"}], "energy_above_that_mixture_meV_per_atom": 54}, "notes_on_the_results": {"notes": ["Through its 6 P, Ca1 shares edges with 4 Ca and 10 Rh, and corners with 8 Ca (Ca–P–Ca 135 to 142°) and 10 Rh. Through its 6 P, Ca2 shares faces with 2 Ca, edges with 2 Ca and 8 Rh, and corners with 6 Ca (Ca–P–Ca 123 to 142°) and 12 Rh. Through its 4 P, each Rh shares edges with 4 to 5 Ca and 3 to 4 Rh, and corners with 3 to 8 Ca and 6 to 10 Rh (Rh–P–Rh 103 to 149°).", "No lower state came from starting with parallel or opposed spins."]}, "run_times": {"relaxation_and_ground_state": ["The learned potential PET-MAD, first guess at the structure, which DFT may not use (28 atoms): 15 s on 4 vCPUs (AMD EPYC).", "r²SCAN single point (28 atoms, 20 k-points, spin-polarised): 59 s on 4 vCPUs (Intel Xeon).", "r²SCAN single point, 15 runs: from 15 s (28 atoms, 84 k-points, spin-polarised, light settings) to 1.8 min (56 atoms, 40 k-points, spin-polarised, light settings) on 16 vCPUs (Intel Xeon), summing to 9.3 min.", "r²SCAN relaxation (28 atoms, 84 k-points, 6 steps): 42 s on 16 vCPUs (Intel Xeon).", "r²SCAN single point with band energies (28 atoms, 96 k-points, bands at 117 k-points): 52 s on 16 vCPUs (Intel Xeon).", "Together these used 3.0 vCPU-hours."]}}